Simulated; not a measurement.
{"formula": "Ag5Au5Sn2", "space_group": "C2/m", "property": "electric field gradients and quadrupole couplings", "method": {"name": "r²SCAN", "program": "dft", "known_error": "These runs use's own PAW data, which differ from the ground state's."}, "notes": ["The gradients are for atoms at rest. Vzz is the tensor's principal value of largest size. A coupling is the size of eQVzz/h, for the isotope's tabulated quadrupole moment Q (Stone, IAEA, INDC(NDS)-0833, 2021). A site's number counts its element's sites in the structure's order.", "Spin–orbit coupling is left out, which can move the gradients at and beside Au and Sn. In our tests it moved some heavy elements' by next to nothing, and Bi's in Bi₂Se₃ by over half."], "caution": "Some of these results are doubtful; see the notes after them.", "values": {"sites": {"Ag1": {"Vzz_1e21_V_per_m2": 2.76, "asymmetry": 0.71}, "Ag2": {"Vzz_1e21_V_per_m2": 1.77, "asymmetry": 0.96}, "Ag3": {"Vzz_1e21_V_per_m2": 1.64, "asymmetry": 0.13}, "Au1": {"Vzz_1e21_V_per_m2": -10.2, "asymmetry": 0.32, "Vzz_axis": "at 24° to its shortest bond (to Au)", "isotope": "197Au", "quadrupole_coupling_size_MHz": 135, "highest_NQR_line_MHz": 68.9}, "Au2": {"Vzz_1e21_V_per_m2": -3.22, "asymmetry": 0.28, "Vzz_axis": "along a", "isotope": "197Au", "quadrupole_coupling_size_MHz": 42.6, "highest_NQR_line_MHz": 21.6}, "Au3": {"Vzz_1e21_V_per_m2": 6.23, "asymmetry": 0.46, "Vzz_axis": "along b", "isotope": "197Au", "quadrupole_coupling_size_MHz": 82.4, "highest_NQR_line_MHz": 42.6}, "Sn": {"Vzz_1e21_V_per_m2": null}}}, "structure": {"cell": {"a": 12.888, "b": 4.119, "c": 9.392, "beta": 117.86}, "sites": [["Ag", "2a", 0, 0, 0], ["Ag", "4i", 0.172, 0, 0.5051], ["Ag", "4i", 0.2443, 0, 0.2549], ["Au", "2d", 0, 0.5, 0.5], ["Au", "4i", 0.333, 0, 0.9882], ["Au", "4i", 0.4183, 0, 0.7452], ["Sn", "4i", 0.0866, 0, 0.7583]], "relaxed_in": "r²SCAN", "starting_structure": "a calculated one from the Alexandria database"}, "ground_state": {"method": "r²SCAN", "program": "dft", "energy_above_hull_meV_per_atom": 52, "magnetic_order": "none"}, "notes_on_the_results": {"notes": ["In 10²¹ V/m², Vzz comes out as −2.05 (asymmetry 0.70) at Sn. That isn't given as a value, since it changes much with the k-points.", "At Au3, a coarser mesh of k-points changes the gradient by 5%.", "By Löwdin's projections in the DFT code, Au1's d orbitals hold 9.73 electrons, and dxy + dx²−y² − (dxz + dyz)/2 − dz² is −0.04, with z along the axis of Vzz; Au2's d orbitals hold 9.74 electrons, and dxy + dx²−y² − (dxz + dyz)/2 − dz² is −0.02, with z along the axis of Vzz; Au3's d orbitals hold 9.76 electrons, and dxy + dx²−y² − (dxz + dyz)/2 − dz² is +0.01, with z along the axis of Vzz. These counts move charge from anions to cations, so they compare only between sites with like neighbours, and to about 0.03 electron. A positive imbalance makes Vzz more positive, but uneven p orbitals, which aren't counted, often outweigh it.", "The gradient at Au1, Au2 and Au3 is less sure than the known error says. Those of linear gold(I) were 11 to 38% too small, and those of square-planar gold(III) up to 1.9 mm/s off, most of all where the measured one is near zero.", "At Ag1, Ag2 and Ag3, a coarser mesh of k-points may change the gradient by up to a quarter, or by 0.04 × 10²¹ V/m² where it is small.", "Where the asymmetry is near 1, Vzz's sign and axis say little."]}, "run_times": {"this_property": ["r²SCAN single point with electric field gradients (12 atoms, 882 k-points): 71 s on 16 vCPUs (Intel Xeon).", "r²SCAN single point with electric field gradients on a coarser k-mesh as a check (12 atoms, 432 k-points): 39 s on 4 vCPUs (Intel Xeon).", "r²SCAN single point (12 atoms, 432 k-points): 41 s on 16 vCPUs (Intel Xeon).", "Together these used 32 vCPU-minutes."]}}